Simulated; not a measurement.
{"formula": "Ba2Zn3Ga2", "space_group": "C2/m", "property": "electric field gradients and quadrupole couplings", "method": {"name": "r²SCAN", "program": "dft", "known_error": "In our tests on 74 crystals, none a known magnet or with a U, 83 quadrupole couplings lay typically 10% from the measured ones, but small ones can be far off, and in four salts with nearly degenerate d orbitals Fe's Mössbauer splittings were mostly 1.6 to 3 times too large."}, "notes": ["The gradients are for atoms at rest. Vzz is the tensor's principal value of largest size. A coupling is the size of eQVzz/h, for the isotope's tabulated quadrupole moment Q (Stone, IAEA, INDC(NDS)-0833, 2021). A site's number counts its element's sites in the structure's order.", "The gradients are those of the magnetic state, whose order, uneven filling of the orbitals or slight distortion can give a site a gradient or an asymmetry that the structure's symmetry forbids. Where it makes a site's atoms differ, the largest is given. An NQR line leaves out the hyperfine field of that order, which would split it."], "caution": "Some of these results are doubtful; see the notes after them.", "values": {"sites": {"Ba": {"Vzz_1e21_V_per_m2": -6.98, "asymmetry": 0.26, "isotope": "137Ba", "quadrupole_coupling_size_MHz": 39.8, "highest_NQR_line_MHz": 20.1}, "Zn1": {"Vzz_1e21_V_per_m2": 4.83, "asymmetry": 0.04, "isotope": "67Zn", "quadrupole_coupling_size_MHz": 14.2, "highest_NQR_line_MHz": 4.27}, "Zn2": {"Vzz_1e21_V_per_m2": -5.24, "asymmetry": 0.85, "isotope": "67Zn", "quadrupole_coupling_size_MHz": 15.5, "highest_NQR_line_MHz": 4.19}, "Ga": {"Vzz_1e21_V_per_m2": 3.67, "asymmetry": 0.11, "Vzz_axis": "at 60° to its shortest bond (to Zn)", "isotope": "69Ga", "quadrupole_coupling_size_MHz": 15.2, "highest_NQR_line_MHz": 7.61}}}, "structure": {"cell": {"a": 12.541, "b": 4.291, "c": 7.093, "beta": 102.75}, "sites": [["Ba", "4i", 0.3194, 0, 0.2714], ["Zn", "2a", 0, 0, 0], ["Zn", "4i", 0.0462, 0, 0.3611], ["Ga", "4i", 0.4087, 0, 0.8289]], "relaxed_in": "r²SCAN", "starting_structure": "a calculated one from the Alexandria database"}, "ground_state": {"method": "r²SCAN", "program": "dft", "energy_above_hull_meV_per_atom": 71, "magnetic_order": "ferromagnetic", "kind_of_order_is_decided_in_this_method": false}, "notes_on_the_results": {"notes": ["By Löwdin's projections, Ga's p orbital along the axis of Vzz holds 0.82 electrons, and the two across it 0.98 each on average. These counts move charge from anions to cations, so they compare only between sites with like neighbours, and to about 0.03 electron. In our tests an imbalance of under 0.2 electron followed the gradient poorly.", "At Ba, Zn1 and Zn2, a coarser mesh of k-points may change the gradient by up to a quarter, or by 0.04 × 10²¹ V/m² where it is small.", "Where the asymmetry is near 1, Vzz's sign and axis say little.", "The remaining notes are on the crystal's structure and ground state.", "The magnetic order is undecided, since no order with opposed spins was tried. DFT often gives a metal weak moments that the real one lacks, so this one's may not be real."]}, "run_times": {"this_property": ["r²SCAN single point with electric field gradients, 2 runs (7 atoms, spin-polarised): 58 s (1,024 k-points) and 2.4 min (2,304 k-points) on 16 vCPUs (AMD EPYC).", "r²SCAN single point (7 atoms, 560 k-points, spin-polarised): 51 s on 16 vCPUs (AMD EPYC).", "Together these used 67 vCPU-minutes."]}}